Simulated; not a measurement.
{"subject": "Segregation of N as an interstitial to the Σ5 (310)[001] symmetric tilt boundary of Al3Sc (L12)", "series": ["Guests as interstitials at the Σ5 (310)[001] symmetric tilt boundary of Al3Sc (L12), in which the guest changes", "N as an interstitial at the grain boundaries of Al3Sc (L12), in which the boundary changes"], "method": "Plane-wave PAW r²SCAN, at a cutoff of 510 eV, with no spin–orbit coupling, zero-point energy or entropy. The periodic cell has 176 sites and one guest for every 1.06 nm² of the boundary, 8.2 Å from its images. Its size is fixed, and its second boundary, whose atoms are held, is 14.6 Å away. The learned potential PET-MAD proposed forms at the boundary from 66 starts. r²SCAN relaxed 6 of those forms, mostly the likeliest to be lowest. The perfect crystal, in a cell of 108 sites, was searched likewise. The potential also started the guest on the host's sites, with that atom pushed into a hole or onto the face, and in further holes. Forms that DFT found lower from those are included. Throughout, the perfect crystal included, the guest is an added atom. It may prefer another sort of site, which isn't compared here. A guest beside a vacancy wasn't tried, and a large one may lie lower there. Relaxations ran to 0.015 eV/Å, looser than the program's default, on 4 k-points with a Gaussian smearing of 0.25 eV. Each energy is a single point on 19 k-points, at a smearing of 0.15 eV, with a search for lower electronic states, extrapolated to no smearing. In those the program solves a few k-points and interpolates to the rest, which isn't its default, and the search's trials take a coarser mesh. The other cells' meshes are about as dense. The other methods are such single points on r²SCAN's lowest structures, scaled to their own volume of Al3Sc: PBEsol (480 eV, lengths × 0.9961) and RPBE (480 eV, lengths × 1.0128). Neighbours are an element's atoms up to 1.25 times as far as its nearest. A Bader charge is left out where the program warned that the basins are ill-defined. A segregation energy is a form's energy less that of the guest's lowest form in the perfect crystal, so a negative one means that the boundary binds it. Whether the guest would dissolve or precipitate isn't tested.", "known_errors": "In our tests on 6 cases in conducting compounds, twice the area moved the lowest segregation energy by 0.03 eV on average (3% of the mean size, and at most 0.05 eV), and the change in the work of separation by 0.02 eV on average (2% of the mean size, and at most 0.03 eV). Harder searches on other potentials found a form over 0.05 eV lower, in the bulk or at the boundary, in 1 of 20 random cases, and on the faces in 1 of 20. The wider cells were of NiAl, RuAl and TiN, the searches were in those, ZrN and TaN, and neither had a silicide or an antisite. An added guest in a conducting compound has many forms. ", "lab_check": "Too few measurements could be compared to pass or fail our segregation energies in conducting compounds. Against the only one, a loosely measured free energy in NiAl, r²SCAN bound the guest too strongly, by 438% of the measured size.", "clean_boundary": {"method": "r²SCAN", "crystal": "L12", "sigma": 5, "disorientation_deg": 36.87, "energy_J_m2": 0.948, "excess_volume_A": 0.36, "work_of_separation_J_m2": 2.34, "roomiest_hole_radius_A": 2.33, "roomiest_hole_radius_in_the_bulk_A": 2.04, "repeat_in_coincidence_cells": 1, "found_by": "A search of 14,203 trials on interatomic potentials, ranked by the learned PET-MAD, varied the grains' slide, the boundary's number of atoms and its repeat, at the crystal's composition. r²SCAN relaxed the lowest candidates, and this is the lowest of those that ended soundly, or the simplest that ties with it."}, "in_the_perfect_crystal": [{"form": "interstitial", "r²SCAN": {"nearest_site_of_the_clean_cell_A": 2.04, "guest_to_neighbours_A": {"Al": [2.02, 2.02, 2.02, 2.02], "Sc": [2.16, 2.16]}, "guest_Voronoi_volume_A3": 8.8, "largest_move_of_the_host_A": 0.12, "guest_Bader_charge_e": -2.69}}, {"form": "interstitial", "r²SCAN": {"nearest_site_of_the_clean_cell_A": 1.68, "guest_to_neighbours_A": {"Al": [1.83, 1.83, 1.84], "Sc": [2.06]}, "guest_Voronoi_volume_A3": 10.4, "largest_move_of_the_host_A": 0.15, "guest_Bader_charge_e": -2.44, "above_the_lowest_eV": 0.7}}], "at_the_boundary": [{"form": "interstitial, 0.9 Å from the plane", "such_places_per_nm2": 1.89, "r²SCAN": {"nearest_site_of_the_clean_cell_A": 1.75, "guest_to_neighbours_A": {"Al": [1.92, 1.94, 1.96, 1.96], "Sc": [2.27]}, "guest_Voronoi_volume_A3": 10.3, "largest_move_of_the_host_A": 0.17, "segregation_energy_eV": -1.18}}, {"form": "interstitial, 0.3 Å from the plane", "such_places_per_nm2": 1.89, "r²SCAN": {"nearest_site_of_the_clean_cell_A": 1.67, "guest_to_neighbours_A": {"Al": [1.9, 1.95, 1.95], "Sc": [2.14, 2.16]}, "guest_Voronoi_volume_A3": 10.6, "largest_move_of_the_host_A": 0.23, "segregation_energy_eV": -0.98}}, {"form": "interstitial, 1.7 Å from the plane", "such_places_per_nm2": 1.89, "r²SCAN": {"nearest_site_of_the_clean_cell_A": 1.92, "guest_to_neighbours_A": {"Al": [1.95, 1.99, 1.99], "Sc": [2.11, 2.13]}, "guest_Voronoi_volume_A3": 10.8, "largest_move_of_the_host_A": 0.09, "guest_Bader_charge_e": -2.43, "segregation_energy_eV": -0.88}}, {"form": "interstitial, 2.8 Å from the plane", "such_places_per_nm2": 1.89, "r²SCAN": {"nearest_site_of_the_clean_cell_A": 2.04, "guest_to_neighbours_A": {"Al": [2.02, 2.02, 2.05], "Sc": [2.17, 2.18, 2.46]}, "guest_Voronoi_volume_A3": 9.9, "largest_move_of_the_host_A": 0.12, "segregation_energy_eV": -0.82}}, {"form": "interstitial, on the plane", "such_places_per_nm2": 1.89, "r²SCAN": {"nearest_site_of_the_clean_cell_A": 1.6, "guest_to_neighbours_A": {"Al": [1.86, 2.0, 2.13], "Sc": [2.16, 2.16]}, "guest_Voronoi_volume_A3": 10.1, "largest_move_of_the_host_A": 0.26, "segregation_energy_eV": -0.66}}, {"form": "interstitial, 0.1 Å from the plane", "such_places_per_nm2": 1.89, "r²SCAN": {"nearest_site_of_the_clean_cell_A": 1.51, "guest_to_neighbours_A": {"Al": [1.83, 1.92], "Sc": [2.23, 2.23, 2.26]}, "guest_Voronoi_volume_A3": 10.9, "largest_move_of_the_host_A": 0.32, "segregation_energy_eV": -0.6}}], "lowest_form": {"segregation_energy_eV": {"r²SCAN": -1.18, "PBEsol": -1.01, "RPBE": -1.02}, "agreement": "The methods agree on the sign. In r²SCAN, PBEsol and RPBE the boundary binds the guest. They span 0.17 eV, or 14% of the largest."}, "cohesion": {"method": "The cell is parted at the weakest cut that was found for the clean boundary (others may be as weak) by 13 Å of vacuum, with a dipole correction, and relaxed. The change in the work of separation is the guest's energy on the faces less that in its lowest form at the boundary (Rice and Wang's measure), so a positive one strengthens it and a negative one embrittles it. This is ideal brittle parting, with no plasticity, and it matters only as far as the guest gathers there. r²SCAN relaxed 4 of the potential's forms on the faces.", "lab_check": "Too few measurements could be compared to pass or fail our changes to cohesion in conducting compounds. r²SCAN had the right sign for 0 of 2 guests that mechanical tests find to strengthen NiAl's boundaries, or for 2 of 2 with the guest left where the cut finds it. No other compound was checked.", "with_the_guest_in_its_lowest_form_on_or_just_under_either_face": {"form": "added, 0.4 Å beyond the outermost plane of a face that ends in Al and Sc", "r²SCAN": {"guest_to_neighbours_A": {"Al": [1.81], "Sc": [2.0, 2.0]}, "largest_move_of_the_host_A": 1.01, "change_in_work_function_eV": 0.1, "segregation_energy_eV": -1.35}, "change_in_work_of_separation_eV_per_guest": {"r²SCAN": -0.17, "PBEsol": -0.12, "RPBE": -0.38}, "at_this_coverage": {"r²SCAN": {"J_m2": -0.03, "percent_of_the_clean_work": -1.1}}, "agreement": "The methods agree on the sign. In r²SCAN, PBEsol and RPBE it lowers the work of separation of the boundary. They span 0.26 eV, or 68% of the largest."}, "with_the_guest_left_where_that_cut_finds_it": {"form": "added, 1.0 Å beneath the outermost plane of a face that ends in Al and Sc, though open to the vacuum", "r²SCAN": {"guest_to_neighbours_A": {"Al": [1.94, 1.98, 1.98, 2.05], "Sc": [2.13]}, "largest_move_of_the_host_A": 0.18, "guest_Bader_charge_e": -2.69, "change_in_work_function_eV": -0.01, "segregation_energy_eV": -1.0}, "change_in_work_of_separation_eV_per_guest": {"r²SCAN": 0.18, "PBEsol": 0.09, "RPBE": 0.08}, "at_this_coverage": {"r²SCAN": {"J_m2": 0.03, "percent_of_the_clean_work": 1.2}}, "agreement": "The methods agree on the sign. In r²SCAN, PBEsol and RPBE it raises the work of this parting, which isn't the easiest. They span 0.10 eV, or 56% of the largest."}}, "structure": {"about": "The lowest form at the boundary, relaxed in r²SCAN, in Å, from the guest outwards. The boundary is normal to z.", "cell": [[8.173, 0.0, 0.0], [4.087, 12.923, 0.0], [0.0, 0.0, 29.149]], "atoms": "N 0.00 0.00 0.00; Al 0.00 -0.85 1.72; Al 0.00 1.93 0.20; Al -1.96 -0.03 -0.10; Al 1.96 -0.03 -0.10; Sc 0.00 -1.83 -1.35; Al -2.10 1.21 2.35; Al 2.10 1.21 2.35; Al 2.08 -0.11 -2.75; Al -2.08 -0.11 -2.75; Al -2.08 -2.61 0.96; Al 2.08 -2.61 0.96; Al -2.08 2.34 -1.51; Al 2.08 2.34 -1.51; Al 0.00 1.69 -3.19; Al 0.00 0.57 4.21; Al 0.00 3.12 2.90; Sc -2.05 -1.39 3.60; Sc 2.05 -1.39 3.60; Sc -2.04 3.77 1.00; Sc 2.05 3.77 1.00; Al 0.00 -3.33 2.91; Al -4.09 -0.75 1.55; Al 4.09 1.81 0.31; Al 0.00 -4.51 0.28; Sc -4.09 -1.81 -1.34; Al -2.04 -3.99 -1.32; Al 2.05 -3.98 -1.32; Sc 0.00 -0.82 -4.61; Sc 0.00 4.37 -1.74; Al -2.05 -2.71 -3.75; Al 2.05 -2.71 -3.75; Al 4.09 1.72 -3.25; Sc 0.00 -4.75 -3.15; Al -2.05 3.67 -3.88; Al 2.05 3.67 -3.88; Al 2.05 1.12 -5.23; Al -2.05 1.12 -5.23; Sc -2.04 2.51 4.87; Sc 2.05 2.51 4.87; Al 0.00 -2.02 5.53; Al 4.09 0.57 4.23; Al 0.00 5.72 1.49; Al 4.09 3.15 2.92; Al -4.08 -3.30 2.89; Sc -2.05 -5.25 2.28; Sc 2.05 -5.25 2.28; Al -4.08 -4.55 0.26; Sc -4.09 -0.82 -4.63; Sc 4.09 4.38 -1.73; Al -2.04 -0.08 6.17; Al 2.04 -0.08 6.17; Al -2.03 5.09 3.55; Al 2.04 5.09 3.55; Sc 0.00 3.04 -5.84; Al -2.04 -3.96 4.88; Al 2.04 -3.96 4.88; Al -2.05 6.37 -0.29; Al 2.05 6.37 -0.29; Al 0.00 -3.42 -5.78; Al -2.04 -1.49 -6.48; Al 2.04 -1.49 -6.48; Sc -4.09 -4.75 -3.15; Al 0.00 1.86 6.80; Al 0.00 4.45 5.50; Al -2.04 6.19 -2.83; Al 2.04 6.19 -2.83; Al -4.08 -2.02 5.53; Al 0.00 0.47 -7.15; Al 0.00 5.59 -4.51; Al 4.09 5.73 1.49; Al 0.00 -5.90 4.21; Al 2.04 -5.31 -5.16; Al -2.05 -5.31 -5.16; Sc 4.09 3.05 -5.87; Al -4.09 -3.42 -5.78; Al 4.09 1.86 6.80; Al 0.00 -0.72 8.13; Al 4.09 4.45 5.50; Sc -2.04 -2.66 7.48; Sc 2.05 -2.66 7.48; Al 0.00 -4.59 6.80; Al 4.09 0.47 -7.16; Al 4.09 5.59 -4.51; Al -4.09 -5.89 4.21; Al -2.04 2.41 -7.79; Al 2.04 2.42 -7.79; Al 2.04 4.99 -6.46; Al -2.04 4.99 -6.46; Al -2.04 3.81 7.43; Al 2.05 3.81 7.43; Sc 0.00 -2.12 -8.41; Al 2.04 -4.06 -7.78; Al -2.04 -4.06 -7.78; Sc -2.04 1.24 8.73; Sc 2.04 1.24 8.73; Sc -2.04 6.39 6.17; Sc 2.04 6.39 6.17; Al -4.08 -0.72 8.13; Al -4.08 -4.59 6.80; Sc 0.00 -5.99 -7.10; Al -2.04 -0.18 -9.09; Al 2.04 -0.18 -9.09; Al 0.00 4.35 -8.41; Sc -4.09 -2.12 -8.42; Al 0.00 3.16 9.37; Sc 0.00 1.76 -9.73; Al 0.00 5.76 8.10; Al 0.00 -3.33 9.42; Sc -4.09 -5.99 -7.10; Al 4.09 4.35 -8.42; Al -2.04 -1.30 10.07; Al 2.05 -1.31 10.07; Al -2.04 -5.23 8.80; Al 2.04 -5.23 8.80; Al 4.09 3.16 9.37; Sc 4.09 1.77 -9.73; Al 0.00 0.61 10.71; Al 4.09 5.76 8.11; Al 0.00 -4.70 -9.71; Al -4.08 -3.33 9.42; Al -2.04 -2.77 -10.37; Al 2.04 -2.77 -10.37; Al 0.00 -0.83 -11.03; Al -2.04 3.71 -10.37; Al 2.04 3.71 -10.37; Al -2.04 6.30 -9.05; Al 2.04 6.30 -9.05; Sc -2.04 5.10 9.97; Sc 2.04 5.10 9.97; Al 4.09 0.61 10.71; Al -4.09 -4.70 -9.71; Al -4.09 -0.83 -11.03; Al 2.04 2.58 11.38; Al -2.04 2.58 11.38; Al 0.00 -1.90 11.75; Al -2.04 1.13 -11.67; Al 2.04 1.13 -11.67; Sc -2.04 -3.89 11.42; Sc 2.04 -3.89 11.43; Al 0.00 -5.93 10.82; Sc 0.00 5.66 -10.98; Al -4.08 -1.90 11.75; Al 0.00 4.39 11.85; Al 0.00 3.06 -12.26; Sc 0.00 -3.43 -12.30; Al -4.09 -5.93 10.82; Al -2.04 -5.35 -11.67; Al 2.04 -5.35 -11.67; Sc 4.09 5.66 -10.98; Sc -2.04 -0.09 12.86; Sc 2.04 -0.09 12.86; Al 0.00 1.95 13.09; Al 4.09 4.39 11.85; Al 4.09 3.06 -12.26; Al -2.04 -1.47 -13.09; Al 2.04 -1.47 -13.09; Sc -4.09 -3.43 -12.30; Sc 0.00 0.48 -13.57; Al 4.09 1.95 13.09; Al 0.00 -4.67 13.25; Al 2.05 5.06 -13.02; Al -2.04 5.06 -13.02; Sc 4.09 0.48 -13.57; Al 0.00 -2.11 14.28; Al -2.04 2.42 -14.28; Al 2.05 2.42 -14.28; Al -4.08 -4.67 13.25; Sc -2.04 6.12 13.21; Sc 2.05 6.12 13.21; Al 0.00 -6.07 -13.66; Al -4.08 -2.11 14.28; Al -2.04 -4.11 -14.31; Al 2.04 -4.11 -14.31; Al 0.00 4.32 14.50; Al -4.08 -6.07 -13.66; Al 4.09 4.32 14.50"}, "run_times": ["relaxations with the learned potential PET-MAD, which propose the guest's sites, 4 runs (108 to 176 atoms): 170 to 429 s each on 16 vCPUs (AMD EPYC).", "r²SCAN relaxation, 13 runs (108 to 177 atoms): 79 to 708 s each on 8 vCPUs (AMD EPYC, Intel Xeon).", "r²SCAN single point, with a search for lower electronic states, in the DFT code, 3 runs (108 to 109 atoms): 355 to 442 s each on 8 vCPUs (AMD EPYC).", "PBEsol stresses of the perfect crystal, for its lattice, in the DFT code (4 atoms): 5 s on 16 vCPUs (AMD EPYC).", "PBEsol single point, with a search for lower electronic states, in the DFT code, 2 runs (108 to 109 atoms): 115 to 137 s each on 8 vCPUs (AMD EPYC).", "RPBE stresses of the perfect crystal, for its lattice, in the DFT code (4 atoms): 5 s on 16 vCPUs (AMD EPYC).", "RPBE single point, with a search for lower electronic states, in the DFT code, 2 runs (108 to 109 atoms): 137 to 166 s each on 8 vCPUs (AMD EPYC).", "r²SCAN single point, with a search for lower electronic states, in the DFT code, 4 runs (176 to 177 atoms): 50 to 83 s each on one H200.", "r²SCAN single point, with a search for lower electronic states, in the DFT code, 6 runs (177 atoms): 824 to 1,143 s each on 16 vCPUs (AMD EPYC).", "PBEsol single point, with a search for lower electronic states, in the DFT code, 4 runs (176 to 177 atoms): 22 to 41 s each on one H200.", "RPBE single point, with a search for lower electronic states, in the DFT code, 4 runs (176 to 177 atoms): 30 to 37 s each on one H200.", "r²SCAN relaxation, 3 runs (177 atoms): 270 to 317 s each on 16 vCPUs (AMD EPYC).", "r²SCAN relaxation (177 atoms): 16 s on one H100.", "r²SCAN single point, with a search for lower electronic states, in the DFT code (177 atoms): 78 s on one H100.", "PBEsol single point, with a search for lower electronic states, in the DFT code (177 atoms): 34 s on one H100.", "RPBE single point, with a search for lower electronic states, in the DFT code (177 atoms): 48 s on one H100."]}